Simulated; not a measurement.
{"formula": "Sc2Pt9Ga", "space_group": "P4/mmm", "property": "optical response and colour of a metal", "method": {"name": "r²SCAN", "program": "dft", "known_error": "In our tests on 21 metals, its reflectance near 633 nm missed the measured one by 4 percentage points in the median, but by 19 to 28 in copper, TiN and AuAl₂, and in an earlier test by 38 in VN."}, "notes": ["The spectrum is that of independent particles, without local fields or spin–orbit coupling. The free electrons' damping isn't calculated, but taken as 0.1 eV. The transitions between bands are smeared by 0.1 eV, and their lifetimes, which would smooth peaks and dips, are left out.", "A reflectance is a flat surface's at normal incidence, and the colour is that of its mirror reflection in daylight. They and ε are means over polarisations. The film is free-standing and has that mean ε, and the sunlight is AM1.5G. The sphere is far smaller than the wavelength, and a value for a range is a mean over photon energy.", "The lowest plasmon is taken as the first energy at which ε₁ rises through zero with an ε₂ under 2, or under 5 if that zero is sharp. The strongest peak of energy loss can lie far higher. Over 8 eV ε₁ often grazes zero, so the plasmon can be many eV wide, and another zero could have counted. Its energy hasn't been tested against measurement."], "values": {"unscreened_plasma_energy_of_free_electrons_eV": 4.07, "least_unscreened_plasma_energy_over_polarisations_eV": 3.72, "polarisation_of_plasmon_and_onset": "across c", "lowest_plasmon_eV": 21.09, "interband_onset_eV": null, "reflectance_percent": {"450 nm": 63, "550 nm": 60, "633 nm": 56, "650 nm": 54}, "permittivity_at_633_nm": {"ε1": 19, "ε2": 30}, "interband_ε2": {"0.5 eV": 35, "0.75 eV": 39, "1 eV": 38, "1.25 eV": 29, "1.5 eV": 21, "2 eV": 32, "3 eV": 21, "5 eV": 8.7}, "colour_CIELAB": {"L*": 82, "a*": -1, "b*": -3, "C*": 3}, "sunlight_absorbed_by_an_opaque_piece_percent": 41, "daylight_through_a_10_nm_film_percent": 12, "width_of_hyperbolic_range_eV": 0.0, "absorption_of_a_small_sphere_in_water_um2_per_um3": {"400 to 700 nm": 8.2, "700 to 1350 nm": 4.5}, "mean_interband_ε2_from_800_to_2500_nm": 33}, "structure": {"cell": {"a": 3.96, "c": 11.839}, "sites": [["Sc", "2g", 0, 0, 0.3308], ["Pt", "1c", 0.5, 0.5, 0], ["Pt", "2e", 0, 0.5, 0.5], ["Pt", "2h", 0.5, 0.5, 0.3305], ["Pt", "4i", 0, 0.5, 0.1624], ["Ga", "1a", 0, 0, 0]], "relaxed_in": "r²SCAN", "starting_structure": "a calculated one from the Alexandria database"}, "ground_state": {"method": "r²SCAN", "program": "dft", "energy_above_hull_meV_per_atom": 2, "magnetic_order": "none"}, "notes_on_the_results": {"notes": ["The free electrons' plasma energy is 4.07 eV (4.2 across c and 3.7 along c). The plasmon is given for light polarised across c, where the crystal conducts best. That polarisation's ε₁ first rises through zero at 0.80 eV, but with an ε₂ of 37 that is too damped to count as a plasmon. The lowest zero that is sharp, or has little loss, is the plasmon at 21.09 eV.", "Up to 8 eV, the mean ε₂ of the transitions between bands has a local peak of 36 at 2.2 eV. For light polarised across c, the ε₂ of the transitions between bands is already over 1 at 0.3 eV, the lowest energy that is looked at, so no onset is given. A clear window, in which it stays under 1 just above the plasmon, is looked for only where the plasmon lies under 5 eV.", "At 633 nm, depending on the polarisation, it reflects 56% across c and 54% along c, a contrast of 3 points by the unrounded values.", "Between 0.5 and 5 eV, a small sphere of it in water absorbs with its most prominent peak at 1.40 eV, where its cross-section for each volume is 5.9 μm² per μm³ and ε is 5.9 + 21i for the polarisation that absorbs most. By 5 eV that cross-section has risen further, to 58. The sphere's plasmon needs ε₁ near −3.5 and a small ε₂.", "From 1.06 eV to 1.36 eV, ε₁ is negative for one polarisation and positive for another, and that is the widest of several such stretches. But to count as hyperbolic it has to be larger in size than ε₂ in both, and no such range is 0.05 eV wide. Within that stretch it comes nearest at 1.31 eV, where ε is 2.4 + 24i across c and −2.7 + 29i along c."]}, "run_times": {"this_property": ["r²SCAN single point with independent-particle optics (12 atoms, 324 k-points, 162-point k-mesh for the optics, 212 bands, k·p interpolation between the k-points): 3.0 min on 4 vCPUs (AMD EPYC)."]}}